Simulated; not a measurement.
{"formula": "K2MnO4", "space_group": "Pnma", "property": "electronic permittivity and Born charges", "method": {"name": "HSE06 perturbation theory, with the ions held, on the structure from r²SCAN+U (U = 1.7 eV on Mn), in its magnetic order", "program": "dft", "known_error": "In our tests of HSE06 on 15 magnetic insulators, beside four in which it gave no value or didn't finish, the electronic permittivity was typically 6% from the measured one, and no crystal's mean error was much over 10%, except in two compounds of Eu, whose values were 20 and 51% too high."}, "notes": ["The indices and the reflectance, at normal incidence, hold well below the gap and above the vibrations, and the polarisability is by Clausius and Mossotti's relation. A single permittivity is a mean over directions, and the single index and the reflectance follow from the mean electronic permittivity. The principal indices are listed lowest first, and the birefringence is their spread.", "Tensors have x along a and y in the plane of a and b, and a Born tensor is that of the atom at its site's listed position, with a row for each direction of the field. An element's sites are numbered in the structure's order.", "The remaining notes are on the crystal's structure and ground state.", "In our tests on oxides, the gap in r²SCAN with a U missed measured ones by 0.5 eV on average, and was about as often too wide as too narrow.", "r²SCAN+U can choose the wrong magnetic order, or give one to a crystal that really has none."], "caution": "Some of these results are doubtful; see the notes after them.", "structure": {"cell": {"a": 7.628, "b": 5.812, "c": 10.321}, "sites": [["K", "4c", 0.0145, 0.25, 0.1965], ["K", "4c", 0.3377, 0.25, 0.9133], ["Mn", "4c", 0.2708, 0.25, 0.5785], ["O", "4c", 0.2038, 0.25, 0.427], ["O", "4c", 0.4848, 0.25, 0.5818], ["O", "8d", 0.1919, 0.0218, 0.6513]], "relaxed_in": "r²SCAN+U (U = 1.7 eV on Mn)", "starting_structure": "a calculated one from the Materials Project"}, "values": {"electronic_permittivity": 2.75, "refractive_index": 1.66, "principal_refractive_indices": [1.636, 1.663, 1.679], "birefringence": 0.044, "reflectance_below_the_gap": 0.061, "electronic_polarisability_Å3_per_formula_unit": 10.1, "electronic_permittivity_tensor": [[2.77, 0, 0], [0, 2.82, 0], [0, 0, 2.68]], "born_charges_e": [{"site": "K1", "mean": 1.32, "tensor": [[1.16, 0, 0.05], [0, 1.39, 0], [0.02, 0, 1.43]]}, {"site": "K2", "mean": 1.21, "tensor": [[1.4, 0, -0.04], [0, 1.15, 0], [0.01, 0, 1.07]]}, {"site": "Mn", "mean": 2.84, "tensor": [[2.85, 0, 0.28], [0, 3.32, 0], [0.39, 0, 2.35]]}, {"site": "O1", "mean": -1.3, "tensor": [[-0.93, 0, -0.62], [0, -0.79, 0], [-0.52, 0, -2.19]]}, {"site": "O2", "mean": -1.33, "tensor": [[-2.53, 0, -0.07], [0, -0.83, 0], [-0.19, 0, -0.62]]}, {"site": "O3", "mean": -1.37, "tensor": [[-0.97, -0.46, 0.26], [-0.48, -2.12, 0.75], [0.15, 0.6, -1.01]]}]}, "ground_state": {"method": "r²SCAN+U", "program": "dft", "energy_above_hull_meV_per_atom": 0, "magnetic_order": "ferromagnetic", "kind_of_order_is_decided_in_this_method": false}, "notes_on_the_results": {"notes": ["Where the gap without exact exchange is narrow or closed, as it is here, HSE06's electronic permittivity can be far off.", "The structure's stability wasn't tested in HSE06. In PBEsol+U a vibration at Γ is imaginary, at 116i cm⁻¹.", "The remaining notes are on the crystal's structure and ground state.", "The magnetic order is undecided, since the lowest states are too close to rank with confidence.", "The gap depends on the order: in r²SCAN+U and on the same k-points, another state, with opposed spins and no net moment, has a gap that is 0.20 eV wider."]}, "run_times": {"this_property": ["HSE06 single point (28 atoms, 24 k-points, spin-polarised): 12 min on 16 vCPUs (AMD EPYC).", "HSE06 DFPT permittivity and Born charges with their ground state (28 atoms, 24 k-points, further k-points of its own for the field's response, spin-polarised): 12 min on 32 vCPUs (AMD EPYC).", "Together these used 9.5 vCPU-hours."]}}